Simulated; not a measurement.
{"formula": "K4Ba2GeP4", "space_group": "Cc", "property": "refractive index and optical absorption", "method": {"name": "r²SCAN+rVV10 by independent particles, moved to HSE06's gap, without excitons, local fields, phonons or spin–orbit coupling", "program": "dft", "known_error": "In our tests on 54 crystals with direct gaps over 1.2 eV, it missed the refractive index measured below the gap by 3% on average, while Abbe numbers were about a quarter too high, and absorption near the edge was often only half the measured."}, "notes": ["The onsets share the error of HSE06's gap. In our tests on 150 semiconductors to which it gave 1 to 4 eV, HSE06 missed the measured gap by 0.3 eV on average, and was up to about 1 eV too narrow in ionic ones."], "caution": "Some of these results are doubtful; see the notes after them.", "values": {"refractive_index_at_long_wavelengths": 2.56, "electronic_permittivity": 6.56, "refractive_index_at_589_nm": 2.85, "refractive_index_at_589_nm_by_polarisation": {"at 28° from a": 2.77, "along b": 2.86, "at 30° from c": 2.9}, "birefringence_at_long_wavelengths": 0.08, "birefringence_at_589_nm": 0.13, "abbe_number": null, "onset_of_direct_absorption_at_1_per_μm_eV": 1.44, "onset_above_band_gap_eV": 0.19, "onset_of_direct_absorption_at_10_per_μm_eV": 2.36, "direct_absorption_at_589_nm_per_μm": 7.8, "efficiency_of_an_ideal_solar_cell_0.5_μm_thick_by_direct_absorption_percent": 28.0}, "structure": {"cell": {"a": 10.106, "b": 17.364, "c": 7.756, "beta": 91.81}, "sites": [["K", "4a", 0, 0.0701, 0], ["K", "4a", 0.0805, 0.2379, 0.7061], ["K", "4a", 0.0939, 0.4277, 0.5428], ["K", "4a", 0.3005, 0.3551, 0.0198], ["Ba", "4a", 0.0067, 0.2615, 0.2066], ["Ba", "4a", 0.2915, 0.0263, 0.7043], ["Ge", "4a", 0.2986, 0.166, 0.3197], ["P", "4a", 0.0992, 0.0996, 0.4045], ["P", "4a", 0.2933, 0.2958, 0.4156], ["P", "4a", 0.2983, 0.1604, 0.0087], ["P", "4a", 0.491, 0.0985, 0.4309]], "relaxed_in": "r²SCAN+rVV10", "starting_structure": "a guess, made by putting other elements into another crystal's structure, and relaxing or resizing it with learned potentials"}, "ground_state": {"method": "r²SCAN+rVV10", "program": "dft", "energy_above_hull_meV_per_atom": 0, "magnetic_order": "none"}, "notes_on_the_results": {"notes": ["Every transition is moved up by 0.51 eV, which makes the least direct gap 1.25 eV, as in HSE06. That is also its band gap.", "The transition across r²SCAN+rVV10's least direct gap, at Γ, is weak: its Kane energy 2|p|²/m is 0.03 eV, as a mean over polarisations. The first transition at that point whose mean Kane energy is 1 eV or more lies 0.27 eV higher.", "Some polarisation reaches 1 per μm at 1.36 eV, and at 1.53 eV all of them do, a spread of 0.17 eV. The first polarisation lies at 20° from c and the last at 17° from a, 88° apart.", "Up to 8 eV, the mean ε₂, smoothed by 0.1 eV, has a peak of 7.7 at 5.2 eV.", "Light of 589 nm lies above the direct gap, so the index there is the real part of a complex one, which we haven't tested and which can change fast with the wavelength. The mean index rises by 0.0455 from 656 to 486 nm, for an Abbe number of 40.6, which doesn't count, since the crystal absorbs at or near those wavelengths.", "Sunlight (AM1.5G) offers 37.6 mA/cm² above the band gap of 1.25 eV, of which a film 500 nm thick on a mirror, with no reflection at its front, absorbs 32.0. With only the radiative loss of a perfect absorber with that gap, a film's efficiency would be 28.0%.", "The remaining notes are on the crystal's structure and ground state.", "At its size, the gap in r²SCAN+rVV10 is typically 20 to 40% too narrow, by our tests, and can be under half the real one."]}, "run_times": {"this_property": ["HSE06 single point with band energies (22 atoms, 3×3×3 k-mesh, bands at 5 k-points): 77 s on 32 vCPUs (Intel Xeon).", "r²SCAN+rVV10 single point with independent-particle optics (22 atoms, 48 k-points, 12-point k-mesh for the optics, 228 bands, k·p interpolation between the k-points): 63 s on 16 vCPUs (Intel Xeon).", "r²SCAN+rVV10 single point with independent-particle optics (22 atoms, 48 k-points, 1 k-point for the optics, 55 empty bands): 92 s on 16 vCPUs (Intel Xeon).", "Together these used 82 vCPU-minutes."]}}